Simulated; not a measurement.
{"formula": "NaCaSiO3(OH)", "space_group": "P2_1", "property": "point defect", "of": {"defect": "Na vacancy"}, "method": {"name": "HSE06 supercell at one k-point, with the atoms held where r²SCAN left them after a search in PBEsol, and corrected for its size", "program": "VASP 6.6.1, with our DFT code for the band gap and the permittivities, and pydefect 0.10.1 for the correction", "known_error": "This sort of defect wasn't checked systematically, but donors' levels deeper than 0.1 eV were 0.3 eV from measured ones on average, and anion vacancies' 0.5 eV; it binds localised holes less deeply than our study in r²SCAN, by up to 2 eV in the widest gaps."}, "notes": ["Charges from +1 to −1 were calculated, in a supercell of 96 atoms whose images lie 9.8 Å apart. There, at one mean-value k-point, away from Γ, VASP relaxed five defect structures with PBEsol, and then, with r²SCAN, the best at each charge that the defect held. A relaxation stops, often at its first step in the second functional, once it is predicted to gain under 4 meV more in the first or 8 meV in the second, and that gain is counted. One that runs out of steps may have up to 50 meV left. The size correction (after Kumagai and Oba) uses a static permittivity of 6.8 to 12.1 by axis.", "The remaining notes are on the crystal's structure and ground state.", "The gap in r²SCAN is typically 20 to 30% too narrow, by our tests."], "caution": "Some of these results are doubtful; see the notes after them.", "structure": {"cell": {"a": 5.4, "b": 7.033, "c": 5.453, "beta": 116.46}, "sites": [["Na", "2a", 0.1376, 0, 0.2572], ["Ca", "2a", 0.504, 0.2516, -0.007], ["H", "2a", 0.4603, 0.268, 0.4639], ["Si", "2a", 0.1566, 0.5116, 0.3737], ["O", "2a", 0.1755, 0.0024, 0.802], ["O", "2a", 0.2651, 0.5047, 0.7032], ["O", "2a", 0.2885, 0.6928, 0.2884], ["O", "2a", 0.2888, 0.315, 0.2948]], "relaxed_in": "r²SCAN", "starting_structure": "a measured one from the Crystallography Open Database"}, "values": {"host_band_gap_eV": 6.29, "stable_charges": [0, -1], "further_charges_may_be_stable": true, "transition_levels": [{"charges": "0/-1", "above_valence_band_eV": 0.94, "below_conduction_band_eV": 5.36}]}, "ground_state": {"method": "r²SCAN", "program": "our DFT code", "energy_above_hull_meV_per_atom": 0, "magnetic_order": "none"}, "notes_on_the_results": {"notes": ["VASP then ran HSE06 on two of the defect's structures and on the perfect cell, with the atoms held. Those are the states that were stable in r²SCAN or might become so, and the hybrid hasn't tested any other charge. The valence-band top is the perfect cell's highest level, moved by r²SCAN's step from its k-point to the true top, and the gap of 6.3 eV is HSE06's by our DFT code.", "As the Fermi level rises through the gap, the defect's charge goes from 0 to −1. (0/−1) lies 0.94 eV above the valence-band top and 5.36 eV below the conduction-band bottom. No positive state was found to be stable in the gap (but no starting structure put a second hole into the first one's distortion).", "Counting from the valence-band top, the study from r²SCAN's energies, in the same gap, has (0/−1) at 1.88 eV. That study's energy at a charge of 0 isn't plain r²SCAN's, whose self-interaction tends to spread a carrier. The trapped hole's energy is taken from its orbital, as calculated in the same structure without that carrier.", "At a charge of −1, its 4 nearest O (at first 2.28 to 2.58 Å away) move about 0.15 Å outwards, and its 2 nearest H (at first 2.47 to 2.60 Å away) move about 0.05 Å inwards. At a charge of 0, with one unpaired electron and 67% of the atoms' spin on one O, its 4 nearest O (at first 2.28 to 2.58 Å away) move about 0.15 Å outwards, and its 2 nearest H (at first 2.47 to 2.60 Å away) move about 0.05 Å inwards.", "With self-interaction taken out, the study in r²SCAN traps a hole 1.88 eV from the valence-band top, at a charge of 0. Methods can differ by half an eV or more on such a carrier, even on one structure.", "HSE06 often makes so wide a gap too narrow, by a few tenths of an eV or, in the widest, by over 2 eV, so levels may lie further from one edge or both than is given, and one just inside the true gap may be missed."]}, "run_times": {"this_property": ["Our DFT code, r²SCAN single point (16 atoms, 48 k-points): 11 s on 4 vCPUs (Intel Xeon Platinum 8488C).", "Our DFT code, HSE06 single point with band energies (16 atoms, 32 k-points, bands at 1 k-point): 38 s on 16 vCPUs (AMD EPYC).", "Our DFT code, r²SCAN single point with band energies (16 atoms, 96 k-points, bands at 4 k-points): 22 s on 4 vCPUs (AMD EPYC).", "Our DFT code, r²SCAN DFPT Γ-point phonons, permittivity and Born charges with their ground state (16 atoms, 48 k-points, further k-points of its own for the field's response): 29 s on 16 vCPUs (AMD EPYC).", "pydefect, finite-size charge corrections, 13 runs: 2 to 4 s each on 4 vCPUs, summing to 38 s.", "Its runs, timed or not, include those on the perfect crystal, and the semilocal search for the defect's structures."]}}